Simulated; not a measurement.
{"formula": "YZnPO", "space_group": "R-3m", "property": "elastic stiffness", "method": {"name": "r²SCAN, from the stresses under strains of about 1% with the atoms relaxed, at 0 K", "program": "dft", "known_error": "In our tests of r²SCAN on semiconductors and insulators without moments, the bulk modulus was typically 6% from the measured one (167 crystals), and the shear modulus 4%, mostly too high (57)."}, "notes": ["The constants are the independent ones, in Voigt's notation, with x along a and y in the plane of a and b.", "The first three moduli are a polycrystal's, as Hill's means of Reuss's and Voigt's bounds, and they give the sound speeds and the Debye temperature. The hydrostatic bulk modulus is a single crystal's, in the limit of zero pressure. The minimum conductivity is Cahill's estimate of what vibrations alone would carry in the same solid fully disordered, at high temperature, and isn't the crystal's.", "An elastically stable crystal can still have unstable vibrations.", "The remaining notes are on the crystal's structure and ground state.", "The gap in r²SCAN is typically 20 to 30% too narrow, by our tests."], "caution": "The crystal's structure or ground state is in some doubt; see the notes after the results.", "values": {"bulk_modulus_GPa": 108, "shear_modulus_GPa": 61.8, "young_modulus_GPa": 156, "poisson_ratio": 0.26, "elastically_stable": true, "elastic_constants_GPa": {"C11": 203, "C12": 75.8, "C13": 56.3, "C33": 194, "C44": 55.4, "C14": -5.4}, "density_g_per_cm3": 5.09, "hydrostatic_bulk_modulus_GPa": 108, "bulk_modulus_bounds_GPa": [108, 109], "shear_modulus_bounds_GPa": [61.2, 62.4], "universal_anisotropy_index": 0.1, "bulk_over_shear_modulus": 1.75, "young_moduli_along_x_y_z_GPa": [167, 167, 171], "linear_compressibilities_along_x_y_z_per_TPa": [2.88, 2.88, 3.48], "longitudinal_sound_speed_km_per_s": 6.12, "transverse_sound_speed_km_per_s": 3.49, "mean_sound_speed_km_per_s": 3.87, "debye_temperature_K": 454, "minimum_lattice_thermal_conductivity_W_per_m_K": 1.1}, "structure": {"cell": {"a": 3.875, "c": 30.299}, "sites": [["Y", "6c", 0, 0, 0.1203], ["Zn", "6c", 0, 0, 0.3037], ["P", "6c", 0, 0, 0.3877], ["O", "6c", 0, 0, 0.1945]], "relaxed_in": "r²SCAN", "starting_structure": "a calculated one from the Materials Project"}, "ground_state": {"method": "r²SCAN", "program": "dft", "energy_above_hull_meV_per_atom": 0, "magnetic_order": "none"}, "notes_on_the_results": {"notes": ["The remaining notes are on the crystal's structure and ground state.", "Learned potentials relaxed some other structures of this formula and put them higher, and DFT didn't calculate them, so one may still be lower."]}, "run_times": {"this_property": ["r²SCAN relaxation in a fixed cell for the elastic constants, 4 runs (8 atoms, 169 k-points, 4 steps): 6 to 9 s each on 16 vCPUs (AMD EPYC), summing to 29 s.", "r²SCAN relaxation in a fixed cell for the elastic constants (8 atoms, 169 k-points, 1 step): 18 s on 4 vCPUs (Intel Xeon).", "Together these used 8.9 vCPU-minutes."]}}